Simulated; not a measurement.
{"formula": "Y3RhIr2InSn2", "space_group": "Amm2", "property": "Bader charges", "method": {"name": "r²SCAN, with Bader's analysis of the density", "program": "our DFT code", "known_error": "In our tests on over 100 crystals, our DFT code's and VASP's mean charges of an element differed by 0.01 e in the median, and by about 0.3 e at most, in perchlorates, where our DFT code's match a calculation with all the electrons."}, "notes": ["A Bader charge is not an oxidation state: in a salt it's usually smaller, and in an alloy it also counts how the atoms share the space.", "Our own script averages the atoms' charges, and gives any maximum of the density on a bond between two like atoms of a non-metal or metalloid to those atoms.", "Electrons between the atoms, as in an electride, count as an atom's unless the density has a maximum there.", "The values leave out spin–orbit coupling."], "structure": {"cell": {"a": 3.852, "b": 13.015, "c": 7.554}, "sites": [["Y", "2a", 0, 0, 0], ["Y", "4d", 0, 0.2041, 0.388], ["Rh", "2a", 0, 0, 0.5977], ["Ir", "4e", 0.5, 0.1684, 0.0882], ["In", "2b", 0.5, 0, 0.3321], ["Sn", "4e", 0.5, 0.1291, 0.7207]], "relaxed_in": "r²SCAN", "starting_structure": "a calculated one from the Open Quantum Materials Database"}, "values": {"mean_charges_e": {"Y": 1.7, "Rh": -1.27, "Ir": -1.89, "In": 0.01, "Sn": -0.03}, "mean_basin_volumes_Å3": {"Y": 14.9, "Rh": 21.9, "Ir": 28.3, "In": 21.5, "Sn": 22.4}}, "ground_state": {"method": "r²SCAN", "program": "our DFT code", "energy_above_hull_meV_per_atom": 4, "magnetic_order": "none"}, "run_times": {"this_property": ["Our DFT code, r²SCAN single point with Bader charges (9 atoms, 480 k-points): 42 s on 4 vCPUs (AMD EPYC)."]}}